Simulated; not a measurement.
{"formula": "Pb", "space_group": "Fm-3m", "property": "sound speeds, the Debye temperature, and rough estimates of the thermal conductivity", "method": {"name": "Christoffel's equation for sound, starting from the crystal as relaxed in LAK", "program": "VASP 6.6.1", "run_in": "LAK", "by_quantity": ["Debye temperature, longitudinal speed of sound, transverse speed of sound: LAK, from the elastic constants"], "in_general": "The elastic constants, from strained cells in the ground state's own method, give the speeds and the Debye temperature. Cahill's model gives the conductivity of a glass, and Slack's formula a rough one for the crystal, with no scattering calculated and the anharmonicity guessed from Poisson's ratio. In our test on 51 measured crystals, with r²SCAN's elastic constants, Slack's was typically off by a factor of 2.6, either way. The ground state's own program gives the stresses. Our own scripts fit the elastic constants to them, and apply the published formulas."}, "structure": {"cell": {"a": 5.204}, "sites": [["Pb", "4a", 0, 0, 0]], "relaxed_in": "LAK", "starting_structure": "a measured one from the Crystallography Open Database"}, "values": {"longitudinal_sound_speed_of_a_polycrystal_in_km/s": 2.13, "shear_sound_speed_of_a_polycrystal_in_km/s": 0.97, "Debye_mean_of_the_sound_speeds_in_km/s": 1.08, "highest_sound_speed_in_any_direction_in_km/s": 2.26, "lowest_sound_speed_in_any_direction_in_km/s": 0.74, "acoustic_impedance_of_a_polycrystal_in_MRayl": 20.8, "Debye_temperature_from_the_elastic_constants_in_K": 98, "least_lattice_thermal_conductivity_at_300_K_by_Cahill's_model_in_W/(m_K)": 0.21, "lattice_thermal_conductivity_at_300_K_by_Slack's_formula_in_W/(m_K)": null}, "notes_on_the_results": {"notes": ["Sound, from the elastic constants by VASP's LAK: in a polycrystal 2.13 km/s lengthwise and 0.97 in shear, from a bulk modulus of 31.9 GPa, a shear modulus of 9.2 GPa and a density of 9.77 g/cm³. Its acoustic impedance is 20.8 MRayl.", "The three waves' speeds in km/s are 2.00, 1.17 and 1.17 along a. Over all directions they range from 0.74 to 2.26.", "Debye temperature: 98 K, from a mean speed of 1.08 km/s, which is over the single crystal's directions and weights the slowest waves most.", "Cahill's model gives 0.21 W/(m K) at 300 K for the conductivity that its lattice would have as a glass, which is roughly the least that it could have.", "In LAK it is a metal, whose electrons carry and scatter heat, so Slack's estimate is left out."]}, "run_times": {"this_calculation": ["The learned potential PET-OMat, finite-difference Hessian to precondition DFT's relaxation, 2 runs (1 atom): 1 s each on 4 vCPUs (AMD EPYC).", "VASP, LAK relaxation in a fixed cell for the elastic constants, 2 runs (1 atom, 22×22×22 k-mesh, 1 step): 1.8 to 2.3 min each on 16 vCPUs.", "Together these used 65 vCPU-minutes."]}}